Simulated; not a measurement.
{"formula": "CoNiPd14", "space_group": "Amm2", "property": "Bader charges", "method": {"name": "r²SCAN, with Bader's analysis of the density", "program": "our DFT code", "known_error": "In our tests on over 100 crystals, our DFT code's and VASP's mean charges of an element differed by 0.01 e in the median, and by about 0.3 e at most, in perchlorates, where our DFT code's match a calculation with all the electrons."}, "notes": ["Sites are numbered by element in the order of the structure's list, and are given only where an element's atoms differ by 0.05 e or more.", "A Bader charge is not an oxidation state: in a salt it's usually smaller, and in an alloy it also counts how the atoms share the space.", "Our own script averages the atoms' charges, and gives any maximum of the density on a bond between two like atoms of a non-metal or metalloid to those atoms.", "Electrons between the atoms, as in an electride, count as an atom's unless the density has a maximum there.", "The remaining notes are on the crystal's structure and ground state.", "r²SCAN puts the magnetic metals Cr, Fe and Co too low in energy beside many of their compounds, so one that has been made can seem unstable, most of all where that element is among its competing phases.", "r²SCAN can give a metal moments that are too large, or that the real one lacks, and can choose the wrong order."], "values": {"mean_charges_e": {"Co": 0.57, "Ni": 0.39, "Pd": -0.07}, "charges_of_unlike_sites_e": {"Pd1": -0.03, "Pd2": -0.01, "Pd3": -0.05, "Pd4": -0.04, "Pd5": -0.14, "Pd6": -0.02, "Pd7": -0.1}, "mean_basin_volumes_Å3": {"Co": 11.2, "Ni": 11.3, "Pd": 15.1}}, "structure": {"cell": {"a": 8.971, "b": 5.495, "c": 9.481}, "sites": [["Co", "2a", 0, 0, 0], ["Ni", "2a", 0, 0, 0.5026], ["Pd", "2b", 0.5, 0, 0.334], ["Pd", "2b", 0.5, 0, 0.8341], ["Pd", "4c", 0.2464, 0, 0.165], ["Pd", "4c", 0.2478, 0, 0.6654], ["Pd", "4d", 0, 0.249, 0.7437], ["Pd", "4e", 0.5, 0.2501, 0.0828], ["Pd", "8f", 0.2388, 0.2493, 0.9182]], "relaxed_in": "r²SCAN", "starting_structure": "a calculated one from the Alexandria database"}, "ground_state": {"method": "r²SCAN", "program": "our DFT code", "energy_above_hull_meV_per_atom": 33, "magnetic_order": "ferromagnetic"}, "run_times": {"this_property": ["Our DFT code, r²SCAN single point with Bader charges, with its SCF unconverged (16 atoms, 960 k-points, spin-polarised): 19 min on 16 vCPUs (Intel Xeon).", "Our DFT code, r²SCAN single point with Bader charges (16 atoms, 960 k-points, spin-polarised): 27 min on 32 vCPUs (Intel Xeon).", "Together these used 20 vCPU-hours."]}}